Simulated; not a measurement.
{"formula": "Ca2CoPoO6", "space_group": "P2_1/c", "property": "electric field gradients and quadrupole couplings", "method": {"name": "r²SCAN+U (U = 2.3 eV on Co)", "program": "dft", "known_error": "In our tests on 74 crystals, none a known magnet or with a U, 83 quadrupole couplings lay typically 10% from the measured ones, but small ones can be far off, and in four salts with nearly degenerate d orbitals Fe's Mössbauer splittings were mostly 1.6 to 3 times too large."}, "notes": ["The gradients are for atoms at rest. Vzz is the tensor's principal value of largest size. A coupling is the size of eQVzz/h, for the isotope's tabulated quadrupole moment Q (Stone, IAEA, INDC(NDS)-0833, 2021). A site's number counts its element's sites in the structure's order.", "Spin–orbit coupling is left out, which can move the gradients at and beside Po. In our tests it moved some heavy elements' by next to nothing, and Bi's in Bi₂Se₃ by over half.", "We haven't compared a gradient at Po with measurement, so the known error doesn't cover it.", "The remaining notes are on the crystal's structure and ground state.", "Nearly all the compounds of Po from which the hull is built are copies of like elements' compounds, so a missing competing phase is likelier than usual.", "In our tests on oxides, the gap in r²SCAN with a U missed measured ones by 0.5 eV on average, and was about as often too wide as too narrow.", "r²SCAN+U can choose the wrong magnetic order, or give one to a crystal that really has none."], "caution": "The crystal's structure or ground state is in some doubt; see the notes after the results.", "values": {"sites": {"Ca": {"Vzz_1e21_V_per_m2": -2.64, "asymmetry": 0.4, "isotope": "43Ca", "quadrupole_coupling_size_MHz": 2.6, "highest_NQR_line_MHz": 0.549}, "Co": {"Vzz_1e21_V_per_m2": 8.78, "asymmetry": 0.33, "isotope": "59Co", "quadrupole_coupling_size_MHz": 89.2, "highest_NQR_line_MHz": 18.9}, "Po": {"Vzz_1e21_V_per_m2": -4.46, "asymmetry": 0.3}, "O1": {"Vzz_1e21_V_per_m2": 12.0, "asymmetry": 0.05, "isotope": "17O", "quadrupole_coupling_size_MHz": 7.41, "highest_NQR_line_MHz": 2.22}, "O2": {"Vzz_1e21_V_per_m2": 12.1, "asymmetry": 0.06, "isotope": "17O", "quadrupole_coupling_size_MHz": 7.51, "highest_NQR_line_MHz": 2.25}, "O3": {"Vzz_1e21_V_per_m2": 12.0, "asymmetry": 0.11, "isotope": "17O", "quadrupole_coupling_size_MHz": 7.41, "highest_NQR_line_MHz": 2.22}}}, "structure": {"cell": {"a": 5.52, "b": 5.726, "c": 9.573, "beta": 124.44}, "sites": [["Ca", "4e", 0.231, 0.0574, 0.7482], ["Co", "2a", 0, 0, 0], ["Po", "2d", 0.5, 0, 0.5], ["O", "4e", 0.1457, 0.1966, 0.4472], ["O", "4e", 0.2475, 0.7045, 0.4415], ["O", "4e", 0.3591, 0.0415, 0.2514]], "relaxed_in": "r²SCAN+U (U = 2.3 eV on Co)", "starting_structure": "a guess, made by putting other elements into another crystal's structure, with its cell estimated from like compounds, by learned potentials and a fit to DFT's volumes"}, "ground_state": {"method": "r²SCAN+U", "program": "dft", "energy_above_hull_meV_per_atom": 54, "magnetic_order": "antiferromagnetic"}, "notes_on_the_results": {"notes": ["By Löwdin's projections, Co's d orbitals hold 7.18 electrons, and dxy + dx²−y² − (dxz + dyz)/2 − dz² is +0.35, with z along the axis of Vzz. These counts move charge from anions to cations, so they compare only between sites with like neighbours, and to about 0.03 electron. A positive imbalance makes Vzz more positive, but uneven p orbitals, which aren't counted, often outweigh it.", "The gradients are those of the magnetic state, whose order, uneven filling of the orbitals or slight distortion can give a site a gradient or an asymmetry that the structure's symmetry forbids. Where it makes a site's atoms differ, the largest is given. Vzz runs from −4.46 to −4.31 at Po. An NQR line leaves out the hyperfine field of that order, which would split it.", "The remaining notes are on the crystal's structure and ground state.", "The electrons with a U may settle in several states, and this is the lowest that a search found in this cell.", "The ground state's band edges weren't searched for again with spin–orbit coupling, so its gap with that may be too wide."]}, "run_times": {"this_property": ["r²SCAN+U single point with electric field gradients (40 atoms, 96 k-points, spin-polarised): 2.4 min on 16 vCPUs (Intel Xeon).", "r²SCAN+U single point (40 atoms, 96 k-points, spin-polarised): 4.5 min on 16 vCPUs (Intel Xeon).", "Together these used 1.8 vCPU-hours."]}}